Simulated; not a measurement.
{"formula": "La2MgGeO6", "space_group": "R-3", "property": "point defect", "of": {"defect": "Zr on La's site"}, "method": {"name": "DD-RSH-CAM supercell at one k-point, with the atoms held where r²SCAN left them after a search in PBEsol, and corrected for its size", "program": "VASP 6.6.1, with our DFT code for the band gap and the permittivities, and pydefect 0.10.1 for the correction", "known_error": "Seventeen donors' levels were 0.19 eV from measured ones on average, but the six deeper than 0.1 eV were 0.4 off and the worst 1.7."}, "notes": ["Charges from +1 to −3 were calculated, in a supercell of 70 atoms whose images lie 9.5 Å apart. There, at one mean-value k-point, away from Γ, VASP relaxed 19 defect structures with PBEsol, and then, with r²SCAN, the best at each charge that the defect held. A relaxation stops, often at its first step in the second functional, once it is predicted to gain under 4 meV more in the first or 8 meV in the second, and that gain is counted. One that runs out of steps may have up to 50 meV left. The size correction (after Kumagai and Oba) uses a static permittivity of 22 to 33 by axis.", "The remaining notes are on the crystal's structure and ground state.", "The gap in r²SCAN is typically 20 to 30% too narrow, by our tests."], "caution": "Some of these results are doubtful; see the notes after them.", "structure": {"cell": {"a": 5.521, "c": 13.334}, "sites": [["La", "6c", 0, 0, 0.2506], ["Mg", "3a", 0, 0, 0], ["Ge", "3b", 0, 0, 0.5], ["O", "18f", 0.0148, 0.4494, 0.2477]], "relaxed_in": "r²SCAN", "starting_structure": "a measured one from the Crystallography Open Database"}, "values": {"host_band_gap_eV": 7.09, "stable_charges": [1, 0, -1, -2, -3], "transition_levels": [{"charges": "+1/0", "above_valence_band_eV": 5.69, "below_conduction_band_eV": 1.41}, {"charges": "0/-1", "above_valence_band_eV": 6.31, "below_conduction_band_eV": 0.79}, {"charges": "-1/-2", "above_valence_band_eV": 6.34, "below_conduction_band_eV": 0.76}, {"charges": "-2/-3", "above_valence_band_eV": 6.69, "below_conduction_band_eV": 0.41}]}, "ground_state": {"method": "r²SCAN", "program": "our DFT code", "energy_above_hull_meV_per_atom": 0, "magnetic_order": "none"}, "notes_on_the_results": {"notes": ["VASP then ran DD-RSH-CAM on five of the defect's structures and on the perfect cell, with the atoms held. Those are the states that were stable in r²SCAN or might become so, and the hybrid hasn't tested any other charge. The valence-band top is the perfect cell's highest level, moved by r²SCAN's step from its k-point to the true top, and the gap of 7.1 eV is DD-RSH-CAM's by our DFT code. DD-RSH-CAM's share of exact exchange falls from 100% at short range to 23% at long range, which is the inverse of the crystal's electronic permittivity, and is half way between at 0.3 Å.", "As the Fermi level rises through the gap, the defect's charge goes from +1 to 0, then −1, then −2, then −3. (+1/0) lies 5.69 eV above the valence-band top and 1.41 eV below the conduction-band bottom. (0/−1) lies 6.31 eV above the valence-band top and 0.79 eV below the conduction-band bottom. (−1/−2) lies 6.34 eV above the valence-band top and 0.76 eV below the conduction-band bottom. (−2/−3) lies 6.69 eV above the valence-band top and 0.41 eV below the conduction-band bottom.", "Counting from the valence-band top, the study from r²SCAN's energies, in HSE06's gap of 6.0 eV, has (+1/0) at 4.96 eV; (0/−1) at 5.34 eV; (−1/−2) at 5.56 eV; (−2/−3) at 5.64 eV. That puts (+1/0) 1.04 eV, (0/−1) 0.66 eV, (−1/−2) 0.43 eV and (−2/−3) 0.35 eV below HSE06's conduction-band bottom.", "At a charge of +1, it has 6 O at 2.12 to 2.25 Å, where La had 9 O at 2.44 to 2.78 Å (of which 3 O are now 3.29 Å away), and lies 0.4 Å off the site. At a charge of 0, with one unpaired electron and 89% of the atoms' spin on one Zr, it has 6 O at 2.14 to 2.35 Å, where La had 9 O at 2.44 to 2.78 Å (of which 3 O are now 3.26 to 3.42 Å away), and lies 0.5 Å off the site. At a charge of −1, it has 6 O at 1.95 to 2.58 Å, where La had 9 O at 2.44 to 2.78 Å (of which 3 O are now 3.03 to 3.32 Å away), and lies 0.4 Å off the site, and one O atom has moved 0.7 Å towards the defect's site. At a charge of −2, with one unpaired electron and 87% of the atoms' spin on one Zr, it has 6 O at 2.00 to 2.58 Å, where La had 9 O at 2.44 to 2.78 Å (of which 3 O are now 2.95 to 3.34 Å away), and lies 0.4 Å off the site, and 2 O atoms have moved 0.6 to 0.7 Å off their sites. At a charge of −3, it has 7 O at 2.02 to 2.54 Å, where La had 9 O at 2.44 to 2.78 Å (of which 3 O are now 3.25 to 3.61 Å away), and lies 0.8 Å off the site, and one O atom has moved 0.9 Å towards the defect's site.", "At a charge of −3, DD-RSH-CAM leaves a force of 0.8 eV/Å, net of any in the perfect cell, on an atom, so that state might gain up to some tenths of an eV by relaxing.", "Where Zr has a partly filled d or f shell, its levels are less sure, since its structures and spins are r²SCAN's, and a hybrid too can misplace such a shell. Much of the conduction-band bottom lies on La, whose 4f levels r²SCAN misplaces, so the defect's levels are less sure than usual.", "Places off the site weren't searched at a charge of +1, and so small an ion may lie lower at one. Only the nearest neighbours are listed, so longer bonds may be left out.", "The charge −1 is stable by only 0.02 eV, which is within this method's error, so it may not be stable at all. In our tests on nine oxides of Zn, Cd or main-group metals, DD-RSH-CAM's gap was always wider than the measured one, by 0.7 eV on average. So this gap may be too wide, and levels may lie nearer one edge or both than is given.", "The remaining notes are on the crystal's structure and ground state.", "The crystal's relaxation began in space group R3 with 10 atoms in the primitive cell, and ended within 0.03 Å of the higher symmetry of space group R-3."]}, "run_times": {"this_property": ["Our DFT code, r²SCAN DFPT permittivity and Born charges with their ground state (10 atoms, 80 k-points, further k-points of its own for the field's response): 9 s on 16 vCPUs (AMD EPYC).", "Our DFT code, RPA@r²SCAN dielectric matrix at one q-point with its ground state (10 atoms, 4 k-points, 1,053 empty bands, 150 eV screening cutoff): 8 s on 16 vCPUs (AMD EPYC).", "Our DFT code, DD-RSH-CAM single point (10 atoms, 50 k-points): 26 s on 16 vCPUs (AMD EPYC).", "Our DFT code, DD-RSH-CAM's screened stand-in single point with band energies (10 atoms, 50 k-points, bands at 3 k-points): 40 s on 16 vCPUs (AMD EPYC).", "Our DFT code, r²SCAN single point, 2 runs (10 atoms): 4 s (80 k-points) and 6 s (7×7×7 k-mesh) on 4 vCPUs (AMD EPYC).", "Our DFT code, HSE06 single point with band energies (10 atoms, 50 k-points, bands at 3 k-points): 28 s on 16 vCPUs (AMD EPYC).", "Our DFT code, r²SCAN single point with band energies (10 atoms, 162 k-points, bands at 4 k-points): 7 s on 4 vCPUs (AMD EPYC).", "Our DFT code, r²SCAN DFPT Γ-point phonons, permittivity and Born charges with their ground state (10 atoms, 80 k-points, further k-points of its own for the field's response): 17 s on 16 vCPUs (AMD EPYC).", "pydefect, finite-size charge corrections, 24 runs: 2 to 3 s each on 4 vCPUs (AMD EPYC), summing to 59 s.", "Its runs, timed or not, include those on the perfect crystal, and the semilocal search for the defect's structures."]}}